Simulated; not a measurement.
{"formula": "V15WFe4", "space_group": "P4/mmm", "property": "magnetic ground state among collinear orders", "method": {"name": "r²SCAN", "program": "dft", "known_error": "On metals of V to Ni other than oxides and halides in our tests, it told rightly whether a magnet has a net moment or is an antiferromagnet in 82 of 96, made strong magnets' net moments 14% too large on average, and gave moments to 13 of 22 that have no magnetic order. Its competing phases and elements may have used any of our builds. Put on one zero, their energies agreed within 0.13 meV per atom in nine of ten, but about one magnetic run in fifty ended in another state."}, "notes": ["The moments are spins alone, and a site's is that within a sphere whose radius is about 0.4 of its atom's shortest bond.", "A label such as V1 counts that element's sites, in the structure's order.", "The values with spin–orbit coupling rest on a further run, with no atom moved and the spins started along c. All the others leave it out.", "The polarisation is averaged over about 0.1 eV.", "Moments that are too large can reverse the polarisation's sign, as they do in iron.", "r²SCAN puts the magnetic metals Cr, Fe and Co too low in energy beside many of their compounds, so one that has been made can seem unstable, most of all where that element is among its competing phases.", "In our tests r²SCAN made most magnetic metals' net moments too large, a few by over half. A weak moment can be several times too large, and even a large one may not be real."], "caution": "Some of these results are doubtful; see the notes after them.", "structure": {"cell": {"a": 4.174, "c": 14.848}, "sites": [["V", "1a", 0, 0, 0], ["V", "2e", 0, 0.5, 0.5], ["V", "2g", 0, 0, 0.2028], ["V", "2g", 0, 0, 0.4013], ["V", "4i", 0, 0.5, 0.1044], ["V", "4i", 0, 0.5, 0.3017], ["W", "1c", 0.5, 0.5, 0], ["Fe", "2h", 0.5, 0.5, 0.2027], ["Fe", "2h", 0.5, 0.5, 0.4005]], "relaxed_in": "r²SCAN", "starting_structure": "a calculated one from the Alexandria database"}, "values": {"magnetic_order": "ferrimagnetic", "kind_of_order_is_decided_in_this_method": true, "net_moment_μB_per_formula_unit": 0.97, "magnetisation_T": 0.044, "site_moments_μB": {"V1": -0.36, "V2": -1.02, "V3": 0.62, "V4": 0.78, "V5": -0.4, "V6": -1.0, "W": 0.09, "Fe1": 1.81, "Fe2": 1.99}, "spin_polarisation_at_fermi_level_percent": 20, "with_spin_orbit": {"sizes_of_spin_moments_μB": {"V": {"from": 0.34, "to": 1.01}, "Fe": {"from": 1.8, "to": 1.99}}, "net_spin_moment_μB_per_formula_unit": 0.93}, "without_it_on_the_same_k_points": {"sizes_of_spin_moments_μB": {"V": {"from": 0.35, "to": 1.02}, "Fe": {"from": 1.8, "to": 1.99}}, "net_spin_moment_μB_per_formula_unit": 0.93}, "list_of_orders": [{"order": "the ground state's order (spins opposed in all of the V2–V4 pairs at 2.55 Å, all of the Fe2–V6 pairs at 2.55 Å, all of the V3–V6 pairs at 2.55 Å and none of the Fe1–Fe2 pairs at 2.94 Å)", "energy_meV_per_magnetic_atom": 0}, {"order": "spins opposed in all of the Fe2–V6 pairs at 2.55 Å, all of the V3–V6 pairs at 2.55 Å and none of the Fe1–Fe2 pairs at 2.94 Å (0.7 to 1.0 μB on only 4/5 of the V)", "energy_meV_per_magnetic_atom": 6.8}, {"order": "spins opposed in all of the V2–V4 pairs at 2.55 Å, all of the Fe2–V6 pairs at 2.55 Å, all of the V3–V6 pairs at 2.55 Å and half of the Fe1–Fe2 pairs at 2.94 Å (0.6 to 1.0 μB on only 4/5 of the V)", "energy_meV_per_magnetic_atom": 7.7}]}, "ground_state": {"method": "r²SCAN", "program": "dft", "energy_above_hull_meV_per_atom": 25}, "notes_on_the_results": {"notes": ["By their coarse meshes of k-points, the list's energies can be several meV off.", "Spins are opposed in all of the V2–V4 pairs at 2.55 Å and in all of the Fe2–V6 pairs at 2.55 Å.", "This is the lowest state found from 86 collinear starts. The list's distances and energies, per magnetic atom, are from rougher runs with fewer k-points, on the structure relaxed from parallel spins. Some spins of a parallel start turned over by themselves, so there is no relaxed parallel state to compare with. The list leaves out further states, from +14.9 up. The atoms that count as magnetic here are 2/3 of the V and all of the Fe."]}}